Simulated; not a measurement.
{"formula": "Ti3Cu4Sn4", "space_group": "Immm", "property": "electric field gradients and quadrupole couplings", "method": {"name": "r²SCAN", "program": "dft", "known_error": "In our tests on 74 crystals, none a known magnet or with a U, 83 quadrupole couplings lay typically 10% from the measured ones, but small ones can be far off, and in four salts with nearly degenerate d orbitals Fe's Mössbauer splittings were mostly 1.6 to 3 times too large."}, "notes": ["The gradients are for atoms at rest. Vzz is the tensor's principal value of largest size. A coupling is the size of eQVzz/h, for the isotope's tabulated quadrupole moment Q (Stone, IAEA, INDC(NDS)-0833, 2021). A site's number counts its element's sites in the structure's order.", "Spin–orbit coupling is left out, which can move the gradients at and beside Sn. In our tests it moved some heavy elements' by next to nothing, and Bi's in Bi₂Se₃ by over half.", "The gradients are those of the magnetic state, whose order, uneven filling of the orbitals or slight distortion can give a site a gradient or an asymmetry that the structure's symmetry forbids. Where it makes a site's atoms differ, the largest is given. An NQR line leaves out the hyperfine field of that order, which would split it.", "The remaining notes are on the crystal's structure and ground state.", "r²SCAN can give a metal moments that are too large, or that the real one lacks, and can choose the wrong order."], "values": {"sites": {"Ti1": {"Vzz_1e21_V_per_m2": 0.92, "asymmetry": 0.23, "isotope": "49Ti", "quadrupole_coupling_size_MHz": 5.49, "highest_NQR_line_MHz": 1.17}, "Ti2": {"Vzz_1e21_V_per_m2": -2.23, "asymmetry": 0.51, "isotope": "49Ti", "quadrupole_coupling_size_MHz": 13.3, "highest_NQR_line_MHz": 2.78}, "Cu": {"Vzz_1e21_V_per_m2": -1.15, "asymmetry": 0.12, "Vzz_axis": "at 43° to its shortest bond (to Sn)", "isotope": "63Cu", "quadrupole_coupling_size_MHz": 6.13, "highest_NQR_line_MHz": 3.07}, "Sn1": {"Vzz_1e21_V_per_m2": 9.8, "asymmetry": 0.29}, "Sn2": {"Vzz_1e21_V_per_m2": 7.97, "asymmetry": 0.22}}}, "structure": {"cell": {"a": 4.14, "b": 6.922, "c": 13.483}, "sites": [["Ti", "2a", 0, 0, 0], ["Ti", "4j", 0.5, 0, 0.3802], ["Cu", "8l", 0, 0.3024, 0.3204], ["Sn", "4h", 0, 0.2097, 0.5], ["Sn", "4i", 0, 0, 0.2137]], "relaxed_in": "r²SCAN", "starting_structure": "a guess, made by putting other elements into a structure that a learned potential had relaxed, and scaling its cell"}, "ground_state": {"method": "r²SCAN", "program": "dft", "energy_above_hull_meV_per_atom": 135, "magnetic_order": "ferromagnetic"}, "notes_on_the_results": {"notes": ["Among the atoms of Cu, Vzz lies along 2 different directions.", "By Löwdin's projections, Cu's d orbitals hold 9.75 electrons, and dxy + dx²−y² − (dxz + dyz)/2 − dz² is +0.02, with z along the axis of Vzz. These counts move charge from anions to cations, so they compare only between sites with like neighbours, and to about 0.03 electron. A positive imbalance makes Vzz more positive, but uneven p orbitals, which aren't counted, often outweigh it.", "At Ti1, Ti2, Sn1 and Sn2, a coarser mesh of k-points may change the gradient by up to a quarter, or by 0.04 × 10²¹ V/m² where it is small."]}, "run_times": {"this_property": ["r²SCAN single point with electric field gradients, 2 runs (11 atoms, spin-polarised): 33 s (480 k-points) and 76 s (1,024 k-points) on 16 vCPUs.", "r²SCAN single point (11 atoms, 480 k-points, spin-polarised): 34 s on 16 vCPUs (AMD EPYC).", "Together these used 38 vCPU-minutes."]}}